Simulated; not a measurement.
{"material": "amorphous SiO₂/largely crystalline HfO₂ with an oxide layer of 75% B and 25% La", "family": "dipole layers between amorphous silica and largely crystalline hafnia", "design": {"dopant": "B", "codopant": "La", "share": 25}, "added_cations_1e14_per_cm2": {"B": 5.44, "La": 1.81}, "method": "Learned potentials made this structure. NEP89 quenched the two films, and PET-MAD relaxed them, and then, with every mass set to 25 u, melted the middle of the stack at 5000 K, held it at 3200 K for 4.5 ps, cooled it to 1400 K in 9 ps and then to 100 K, and relaxed it. r²SCAN at 500 eV (PAW, Γ point, dipole correction) then relaxed it for up to 12 steps, towards 0.12 eV/Å. Atoms tagged 0 stayed where the potentials put them, and those tagged 2 moved as one body. The undoped stacks' and crystalline oxides' values were calculated beforehand in the DFT code, with the same PAW files. A threshold shift is the vacuum step of a blank, which is the same stack with a layer of HfO₂, less this stack's.", "check_against_measurements": "This method missed its check: for six elements, differences between mean shifts were 0.32 V off, where 0.25 was allowed and predicting no change gives 0.44. That supports a large change's direction, and not its size. The other quantities are unchecked.", "limits": "There is no silicon channel, gate metal or fixed charge, and the layer was put at the interface by hand. The potentials have no explicit long-range electrostatics. PET-MAD's energies favour large dipoles more than r²SCAN's do, so it probably exaggerates differences between layers. The slab's free faces can set its gap. The melt's height is fixed by an assumed volume for each oxide, which the added thickness mostly repeats.", "note": "This is one small glass. Its step scatters from glass to glass by 0.6 to 1.2 V, depending on the layer, so only the mean of many is a prediction. A state's shares are as the DFT code divides it among the atoms, and another division would give other shares.", "zero_of_the_shifts": "The blank only adds HfO₂ to HfO₂, which should shift nothing, yet its vacuum step lies 0.26 ± 0.05 V from that of the stack with no layer, for an unknown cause. So the zero of these shifts is unsure by about that much, and those from the blank were mostly more negative than the measured ones.", "threshold_shift_of_all_cells_V": {"mean": -0.348, "standard_error": 0.078, "cells": 126, "mean_from_the_stack_with_no_layer": -0.085}, "r2SCAN": {"vacuum_step_hafnia_less_silica_eV": -0.149, "slab_gap_eV": 3.894, "highest_filled_state_shares": {"O": 0.96, "Si": 0.0, "Hf": 0.04, "B": 0.0, "La": 0.0}, "lowest_empty_state_shares": {"O": 0.38, "Si": 0.02, "Hf": 0.46, "B": 0.03, "La": 0.11}, "threshold_shift_V": -1.234, "largest_force_left_eV_per_angstrom": 0.101, "dopants": {"B": {"effective_coordination_number": 3.09, "oxygen_bond_angstrom": 1.386, "share_of_its_oxygens_on_Si": 0.19, "share_of_its_oxygens_on_Hf": 0.62}, "La": {"effective_coordination_number": 6.12, "oxygen_bond_angstrom": 2.438, "share_of_its_oxygens_on_Si": 0.45, "share_of_its_oxygens_on_Hf": 0.45}}, "Si_O_Si_bridges": 44, "oxygens_on_one_Si": 8, "O_O_bonds": 0}, "structure_from_the_learned_potentials": {"cell_angstrom": [10.5, 10.5, 29.0], "elements": "O O O O O O O O Si O Si O O O Si O Si O O Si O Si O O Si Si Si O O O Si O O O Si O Si O O O Si O O O O O O O O Si Si Si Si O Si O O O O Si O O Si O Si O Si O O O Si Si Hf O O Hf Hf O O O O Hf O O O O O Hf O Hf O O O O Hf O O Hf O Hf O Hf O O O O O O Hf O O O O Hf Hf Hf O Hf O O Hf O O O Hf O Hf O O O Hf Hf O O Hf O Hf O O O Hf O Hf O B La O O O La O B B B B O O O O O O O B O", "tags": "00101010110110110010100000011110010101010110100010100010111100111010101121212222121221211112112121121212221122221211212211212212212211211112121111111111111111111111", "positions_angstrom": [[5.346, 7.885, 5.629], [6.791, 5.822, 6.03], [5.933, 7.383, 10.268], [0.037, 2.566, 6.845], [5.834, 4.824, 12.323], [3.437, 4.273, 8.264], [8.553, 4.8, 12.186], [1.665, 0.792, 5.877], [3.18, 9.639, 11.132], [5.985, 0.591, 10.148], [1.586, 2.216, 6.639], [7.217, 4.984, 9.978], [8.639, 7.132, 10.997], [2.336, 8.826, 7.375], [7.458, 0.15, 9.646], [1.803, 3.036, 10.228], [7.77, 0.373, 6.478], [4.191, 5.452, 6.006], [4.753, 1.86, 12.155], [1.474, 7.513, 7.852], [3.964, 4.184, 13.8], [8.383, 5.905, 6.299], [7.542, 0.557, 8.073], [5.347, 9.317, 7.826], [9.937, 8.491, 6.089], [5.214, 8.133, 8.94], [2.143, 9.734, 6.014], [8.544, 1.646, 13.319], [1.926, 3.504, 15.225], [4.015, 8.881, 9.93], [9.302, 0.771, 12.21], [5.153, 6.782, 8.025], [8.458, 3.424, 8.164], [2.061, 2.643, 12.726], [2.932, 2.97, 9.079], [2.463, 0.568, 10.86], [5.375, 6.476, 6.428], [4.129, 9.911, 12.468], [8.534, 5.994, 7.924], [2.104, 8.513, 11.645], [9.028, 3.075, 6.666], [7.546, 9.045, 9.721], [9.834, 4.972, 9.956], [8.937, 9.77, 6.179], [0.45, 6.398, 11.819], [9.098, 7.178, 5.552], [3.725, 9.862, 5.573], [1.899, 6.135, 7.072], [8.507, 0.556, 10.813], [8.52, 4.809, 9.035], [4.628, 0.76, 13.322], [2.922, 4.879, 6.833], [5.168, 9.394, 6.197], [10.449, 7.977, 7.544], [7.299, 8.012, 10.969], [0.84, 8.941, 5.31], [3.028, 6.098, 11.346], [0.14, 1.44, 11.648], [6.818, 8.336, 12.471], [1.637, 1.904, 11.38], [6.382, 10.398, 5.764], [2.355, 1.893, 8.025], [1.769, 6.999, 11.023], [4.378, 2.569, 9.724], [5.48, 2.005, 10.736], [8.192, 1.866, 5.97], [2.915, 2.943, 14.051], [2.261, 3.598, 6.041], [1.53, 7.231, 9.434], [8.988, 4.465, 5.815], [9.528, 5.823, 11.317], [7.124, 4.338, 11.476], [3.998, 2.303, 23.265], [6.306, 6.924, 16.33], [2.709, 4.056, 23.635], [2.055, 9.246, 19.327], [1.333, 4.055, 22.165], [0.211, 9.305, 21.868], [7.99, 5.798, 21.674], [7.985, 9.3, 21.674], [7.87, 0.27, 15.989], [3.995, 9.303, 23.265], [5.135, 5.775, 18.813], [5.464, 5.804, 21.867], [5.149, 7.553, 23.686], [2.298, 5.578, 17.982], [2.737, 9.303, 21.682], [0.054, 1.957, 16.995], [2.671, 7.136, 15.427], [2.602, 5.221, 16.081], [0.325, 5.802, 16.108], [7.955, 7.552, 23.626], [4.5, 3.091, 19.303], [1.579, 7.45, 20.074], [1.332, 7.556, 22.167], [5.618, 5.691, 14.471], [2.704, 0.553, 23.636], [5.387, 9.4, 19.564], [6.488, 7.736, 20.021], [4.001, 5.803, 23.263], [1.419, 0.541, 20.04], [6.584, 4.054, 22.16], [3.762, 0.155, 19.141], [10.396, 7.556, 23.69], [5.151, 4.054, 23.687], [2.707, 7.556, 23.638], [0.961, 8.828, 17.714], [1.739, 2.605, 18.099], [9.244, 9.303, 23.258], [2.741, 5.807, 21.681], [0.213, 2.305, 21.869], [5.46, 9.305, 21.87], [7.816, 5.371, 15.358], [9.245, 2.304, 23.258], [7.439, 1.991, 14.918], [7.467, 0.645, 17.983], [5.147, 0.554, 23.689], [2.949, 1.944, 19.656], [7.954, 0.556, 23.622], [10.394, 0.554, 23.686], [6.885, 6.855, 18.281], [9.392, 0.991, 18.182], [7.956, 4.056, 23.635], [8.902, 7.018, 17.506], [6.577, 0.555, 22.157], [7.987, 2.312, 21.674], [9.093, 4.893, 16.81], [0.216, 5.806, 21.874], [10.398, 4.052, 23.688], [4.316, 4.365, 16.527], [1.33, 0.555, 22.165], [9.245, 5.802, 23.26], [6.605, 2.263, 17.186], [3.805, 8.089, 19.101], [6.579, 7.555, 22.156], [6.489, 9.234, 17.857], [3.2, 6.199, 19.576], [0.764, 9.15, 14.759], [9.134, 2.968, 15.968], [2.739, 2.301, 21.683], [10.46, 7.714, 16.448], [5.461, 2.305, 21.869], [5.558, 3.91, 17.907], [10.362, 3.897, 18.192], [1.616, 10.026, 15.482], [4.651, 7.002, 12.548], [2.861, 9.539, 15.692], [6.212, 3.347, 14.268], [6.012, 0.524, 14.117], [6.803, 8.961, 14.954], [6.862, 2.794, 11.075], [6.597, 5.943, 15.386], [9.993, 9.177, 14.139], [3.373, 8.307, 15.249], [5.424, 4.381, 13.771], [1.637, 3.965, 19.982], [1.099, 0.678, 15.93], [3.602, 1.483, 14.368], [7.455, 4.892, 18.087], [9.183, 8.331, 14.858], [6.544, 0.512, 19.857], [9.665, 9.856, 13.02], [1.066, 3.661, 18.795], [4.554, 8.335, 14.611]]}, "structure_after_r2SCAN": {"cell_angstrom": [10.5, 10.5, 29.0], "elements": "O O O O O O O O Si O Si O O O Si O Si O O Si O Si O O Si Si Si O O O Si O O O Si O Si O O O Si O O O O O O O O Si Si Si Si O Si O O O O Si O O Si O Si O Si O O O Si Si Hf O O Hf Hf O O O O Hf O O O O O Hf O Hf O O O O Hf O O Hf O Hf O Hf O O O O O O Hf O O O O Hf Hf Hf O Hf O O Hf O O O Hf O Hf O O O Hf Hf O O Hf O Hf O O O Hf O Hf O B La O O O La O B B B B O O O O O O O B O", "tags": "00101010110110110010100000011110010101010110100010100010111100111010101121212222121221211112112121121212221122221211212211212212212211211112121111111111111111111111", "positions_angstrom": [[5.346, 7.885, 5.629], [6.791, 5.822, 6.03], [6.01, 7.402, 10.217], [0.037, 2.566, 6.845], [5.816, 4.686, 12.237], [3.437, 4.273, 8.264], [8.556, 4.753, 12.147], [1.665, 0.792, 5.877], [3.225, 9.579, 11.127], [6.006, 0.494, 10.13], [1.586, 2.216, 6.639], [7.214, 4.978, 9.962], [8.733, 7.076, 10.916], [2.336, 8.826, 7.375], [7.494, 0.11, 9.62], [1.875, 3.035, 10.28], [7.77, 0.373, 6.478], [4.191, 5.452, 6.006], [4.809, 1.771, 12.092], [1.474, 7.513, 7.852], [3.985, 4.094, 13.808], [8.383, 5.905, 6.299], [7.542, 0.557, 8.073], [5.347, 9.317, 7.826], [9.937, 8.491, 6.089], [5.214, 8.133, 8.94], [2.143, 9.734, 6.014], [8.706, 1.659, 13.17], [2.068, 3.243, 15.255], [4.022, 8.809, 9.918], [9.4, 0.718, 12.097], [5.153, 6.782, 8.025], [8.458, 3.424, 8.164], [2.138, 2.429, 12.759], [2.932, 2.97, 9.079], [2.578, 0.519, 10.792], [5.375, 6.476, 6.428], [4.202, 9.817, 12.443], [8.534, 5.994, 7.924], [2.108, 8.492, 11.616], [9.028, 3.075, 6.666], [7.671, 9.014, 9.67], [9.853, 4.906, 9.937], [8.937, 9.77, 6.179], [0.499, 6.322, 11.816], [9.098, 7.178, 5.552], [3.725, 9.862, 5.573], [1.899, 6.135, 7.072], [8.559, 0.562, 10.728], [8.52, 4.809, 9.035], [4.808, 0.654, 13.258], [2.922, 4.879, 6.833], [5.168, 9.394, 6.197], [10.449, 7.977, 7.544], [7.408, 7.971, 10.896], [0.84, 8.941, 5.31], [3.076, 6.093, 11.31], [0.243, 1.33, 11.5], [6.941, 8.248, 12.407], [1.733, 1.817, 11.347], [6.382, 10.398, 5.764], [2.355, 1.893, 8.025], [1.795, 6.972, 11.014], [4.401, 2.518, 9.664], [5.505, 1.937, 10.664], [8.192, 1.866, 5.97], [3.04, 2.742, 14.041], [2.261, 3.598, 6.041], [1.522, 7.204, 9.429], [8.988, 4.465, 5.815], [9.576, 5.756, 11.304], [7.144, 4.254, 11.424], [4.487, 2.105, 22.963], [6.664, 6.764, 16.137], [3.198, 3.858, 23.333], [2.506, 9.054, 19.017], [1.821, 3.857, 21.863], [0.699, 9.107, 21.567], [8.479, 5.6, 21.373], [8.473, 9.102, 21.372], [8.188, 0.178, 15.715], [4.484, 9.105, 22.964], [5.562, 5.624, 18.538], [5.952, 5.606, 21.566], [5.638, 7.355, 23.384], [2.691, 5.508, 17.674], [3.225, 9.105, 21.381], [0.485, 1.898, 16.612], [2.787, 7.06, 15.242], [2.94, 5.041, 15.818], [0.679, 5.576, 15.752], [8.443, 7.354, 23.325], [4.939, 2.924, 19.078], [2.038, 7.271, 19.777], [1.82, 7.358, 21.865], [5.757, 5.527, 14.387], [3.192, 0.355, 23.335], [5.836, 9.226, 19.275], [6.951, 7.568, 19.735], [4.489, 5.605, 22.961], [1.889, 0.339, 19.749], [7.072, 3.856, 21.858], [4.22, -0.016, 18.821], [10.884, 7.358, 23.388], [5.64, 3.856, 23.386], [3.195, 7.358, 23.337], [1.362, 8.643, 17.416], [2.127, 2.383, 17.857], [9.732, 9.105, 22.956], [3.229, 5.609, 21.38], [0.702, 2.107, 21.567], [5.948, 9.107, 21.568], [7.981, 5.038, 15.183], [9.734, 2.106, 22.957], [7.64, 1.946, 14.804], [7.936, 0.504, 17.732], [5.635, 0.356, 23.388], [3.386, 1.746, 19.36], [8.442, 0.358, 23.321], [10.882, 0.356, 23.385], [7.378, 6.68, 18.038], [9.849, 0.899, 17.825], [8.445, 3.858, 23.334], [9.342, 6.836, 17.17], [7.065, 0.357, 21.856], [8.476, 2.114, 21.373], [9.466, 4.737, 16.551], [0.704, 5.608, 21.572], [10.886, 3.854, 23.387], [4.594, 4.11, 16.386], [1.819, 0.357, 21.863], [9.734, 5.604, 22.959], [7.013, 2.125, 16.953], [4.259, 7.914, 18.818], [7.068, 7.357, 21.855], [6.961, 9.085, 17.572], [3.632, 6.017, 19.288], [1.031, 8.996, 14.354], [9.459, 2.851, 15.695], [3.227, 2.103, 21.381], [10.95, 7.512, 16.096], [5.949, 2.107, 21.568], [5.951, 3.774, 17.693], [10.807, 3.777, 17.882], [1.837, 9.896, 15.084], [4.781, 6.911, 12.474], [3.078, 9.447, 15.387], [6.267, 3.172, 14.105], [6.224, 0.4, 13.969], [7.076, 8.849, 14.859], [6.898, 2.728, 10.956], [6.828, 5.733, 15.226], [10.19, 9.043, 13.902], [3.576, 8.187, 15.073], [5.501, 4.242, 13.692], [2.084, 3.827, 19.674], [1.296, 0.554, 15.448], [3.834, 1.363, 14.357], [7.898, 4.72, 17.91], [9.468, 8.168, 14.66], [7.0, 0.335, 19.575], [9.716, 9.777, 12.865], [1.479, 3.468, 18.518], [4.797, 8.127, 14.526]]}, "run_times": ["melt and quench of 2 cells with the learned potential PET-MAD, 64 runs (164 atoms): 2,804 to 8,060 s each on 4 vCPUs (AMD EPYC, Intel Xeon).", "r²SCAN relaxation, 128 runs (164 atoms): 140 to 1,223 s each on 16 vCPUs (AMD EPYC, Intel Xeon).", "HSE06 single point, 4 runs (164 atoms): 433 to 554 s each on 16 vCPUs (AMD EPYC)."]}